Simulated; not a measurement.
{"formula": "LaRuGe3", "space_group": "I4mm", "property": "orbital make-up of the electronic states", "method": {"name": "r²SCAN, with Löwdin's projections of the states", "program": "our DFT code", "known_error": "In our tests on 61 crystals, our DFT code and VASP agreed within 0.05 eV on a centre and 1 point on a share nine times in ten, but another choice of orbitals often changes a share by 10 to 60% of itself, and typically moves a centre by 0.1 eV, or by 0.3 for an early metal's d and 0.7 for a metal's p."}, "notes": ["Our DFT code projects the states on free atoms' orbitals, made orthogonal by Löwdin's method, and our own script averages over energy, so counts and shares are approximate.", "A shell's centre is the mean energy of the middle 80% of its filled states, over all its element's atoms, and its marks are the means around their 10% and 90% points. Its count includes its share of the bonds, so a formally empty shell has one too.", "Energies are from the Fermi level, and states are counted down to −12 eV, or −17 for La 5d, Ge 4s and Ge 4p. A shell may have gaps between its marks, so its centre is a mean and needn't be a level. Weight in a distant band can pull a mark far out, and the centre too.", "Densities of states are of both spins, and are converged to about 5%, except beside narrow peaks and in dips. Those at the Fermi level are averaged over about 0.1 eV, so beside a steep edge they take in its tail.", "The rest of the states lies in shells that aren't named, such as most elements' outer s, or in no orbital, as between the atoms. Most metals' empty p shells aren't projected on, so their neighbours' counts and shares take in part of that weight.", "The d shell of La is wide enough to take in part of the neighbours' states, so its weight in the filled states and at the Fermi level can be too high.", "The f shell of La is empty in the free atom, so its count is mixed in from other states, and its weight in the filled states and at the Fermi level depends much on the projection."], "caution": "The crystal's structure or ground state is in some doubt; see the notes after the results.", "values": {"filled_shells": {"La 5d": {"electrons_per_atom": 2.1, "centre_eV": -2.8, "lower_mark_eV": -8.6, "upper_mark_eV": -0.6}, "La 4f": {"electrons_per_atom": 0.2, "centre_eV": -1.67, "lower_mark_eV": -5.6, "upper_mark_eV": -0.2}, "Ru 4d": {"electrons_per_atom": 7.5, "centre_eV": -2.43, "lower_mark_eV": -4.8, "upper_mark_eV": -0.8}, "Ge 4s": {"electrons_per_atom": 1.4, "centre_eV": -8.49, "lower_mark_eV": -10.9, "upper_mark_eV": -4.0}, "Ge 4p": {"electrons_per_atom": 2.5, "centre_eV": -3.13, "lower_mark_eV": -7.3, "upper_mark_eV": -0.9}}, "states_at_the_fermi_level_per_eV_per_atom": 0.39, "mean_states_per_eV_per_atom_in_ranges_from_the_fermi_level": {"−1.5 to 0 eV": 0.62, "−0.3 to 0 eV": 0.39, "0 to 0.3 eV": 0.36, "0 to 1.5 eV": 0.33}, "shares_at_the_fermi_level_percent": {"Ge 4p": 34, "Ru 4d": 34, "La 5d": 14, "Ge 4s": 8, "La 4f": 5, "the rest": 5}, "states_at_the_fermi_level_per_eV_per_atom_of_its_element": {"La 5d": 0.27, "La 4f": 0.1, "Ru 4d": 0.66, "Ge 4s": 0.05, "Ge 4p": 0.22}}, "structure": {"cell": {"a": 4.431, "c": 10.153}, "sites": [["La", "2a", 0, 0, 0], ["Ru", "2a", 0, 0, 0.3395], ["Ge", "2a", 0, 0, 0.5731], ["Ge", "4b", 0, 0.5, 0.2393]], "relaxed_in": "r²SCAN", "starting_structure": "a calculated one from the Materials Project"}, "ground_state": {"method": "r²SCAN", "program": "our DFT code", "energy_above_hull_meV_per_atom": 0, "magnetic_order": "none"}, "notes_on_the_results": {"notes": ["Within 1.5 eV of the Fermi level the density of states, per eV and atom and averaged over about 0.1 eV, is highest (1.01) at −0.85 eV. It stays above half of that from −2.48 to −0.63 eV. Within 1.5 eV of the Fermi level it is lowest (0.28) at +1.40 eV.", "The remaining notes are on the crystal's structure and ground state.", "Learned potentials relaxed some other structures of this formula and put them higher, and DFT didn't calculate them, so one may still be lower."]}, "run_times": {"this_property": ["Our DFT code, r²SCAN single point with density of states (5 atoms, 9×9×9 k-mesh, 16×16×16 k-mesh for the density of states): 68 s on 4 vCPUs (Intel Xeon)."]}}